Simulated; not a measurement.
{"property": "hyperfine couplings of a paramagnetic defect, as ESR and ENDOR would see them", "host": "4H-SiC", "formula": "SiC", "defect": "N on a site of C next to a vacancy of Si", "symbol": "N_C–v_Si", "charge": 0, "spin_S": "3/2", "lies_on": "the hexagonal site of C and the quasi-cubic site of Si", "method": "Every coupling is calculated by DFT, and not measured, in the plane-wave PAW program VASP 6.6.1 (a patched build), with the tensors as in Szász, Hornos, Marsman and Gali (Phys. Rev. B 88, 075202). Each is under its method's name: the screened hybrid HSE06; DD-PBE0, an unscreened hybrid with a share of 1/ε∞ = 0.151 of exact exchange (with ε∞ from r²SCAN in our DFT code); the meta-GGA r²SCAN; or the GGA PBEsol. With less exact exchange a trapped carrier tends to spread further. The cell has 160 sites, on r²SCAN's lattice from our DFT code, with the Γ point alone, a cutoff of 400 eV and the PAW files C, N and Si_GW. The starting structure and the spin came from an earlier search over sites, shapes and spins, in r²SCAN and HSE06 in our DFT code. HSE06 relaxed it at that spin, aiming at forces under 0.05 eV/Å. Each method was then made self-consistent at that one structure and spin, from HSE06's orbitals. To show the one k-point's error, which is probably smaller in the hybrids, PBEsol was also run on a 2×2×2 Monkhorst–Pack mesh. The contact term includes VASP's perturbative term for the core's polarisation at C and N, which VASP finds with a GGA's potential in every method. It leaves out the frozen core's polarisation at Si. The calculation is scalar-relativistic, with no spin–orbit coupling, and so has no g shift and no orbital term. It has no vibrations either. Nuclear spins, moments and abundances are from EasySpin's table, after Stone (IAEA INDC(NDS)-0658 and 0650).", "lab_check": "For nuclei other than transition-metal guests' own, the method passed its check against 73 measured couplings of 45 centres: HSE06's median error in a coupling's size was 7%, with 65 within 30%. DD-PBE0's was 7%, r²SCAN's 10% and PBEsol's 19%. HSE06's median error in 16 measured quadrupole couplings' sizes was 8%, and 58 of 71 centres had the point group of their source's model. Signs weren't checked, and many of the measured values were read from abstracts or from others' tables. Another 8 measured centres have no finished calculation.", "known_error": "In tests in HSE06 on a few centres, the largest coupling of the atom with the most spin changed by up to 7% in a cell twice as large (5 centres, in SiC, AlN, Si₃N₄ and HfO₂), by up to 3% with a higher cutoff and finer grids (9 centres), and by under 1% when relaxed further (10). In the first two of those tests, weaker couplings changed by up to 11% and 6%. All of those were at the Γ point. For five more centres in smaller cells of InGaZnO₄, In₂O₃ and ZnO, three of them at a mean-value point, the higher cutoff and finer grids changed none by over 4%. In narrower gaps the spin reaches further, and the errors are larger: for Se⁺ in Si, in PBEsol, 512 sites on a mesh changed the nearest Si's coupling by about 20%, and a weaker one by over a factor of two. Each PAW file was tested on a few small radicals or free ions, against all-electron X2C in PySCF in the same functional, with the coupling's operator by our own code. Each isotope below has VASP's error in a for the worst test with s-like spin, and for the worst with pure p or d spin, whose a comes from polarisation alone, where there was such a test. Those errors are percentages of the all-electron HSE06 value, and a positive one lies on the side away from zero. With p or d spin, much of r²SCAN's and PBEsol's difference from HSE06 in a is this error in the core's treatment, so b and the atoms' spins compare the functionals more fairly. The field gradients weren't tested in that way. Quadrupole couplings of B, Zn, Ga, Ge and In may be somewhat off. Searching 61 defects again, with three times the random moves, found a lower state at 7 of their 183 stable charges (4%).", "definitions": "Couplings are for H = S·A·I, with the state's whole spin S, and include the sign of the isotope's magnetic moment. The isotropic part a is the contact term. The axial part b is half of the dipolar principal value of largest size, so an axial tensor has a + 2b along its axis and a − b across it. At g = 2, 28.0 MHz splits a line by 1 mT. Vzz is the electric field gradient's principal value of largest size, and η is |Vxx − Vyy|/|Vzz|. In the methods other than HSE06, b and Vzz are from the principal values whose axes lie nearest to HSE06's. An atom's spin is the net spin, in electrons, of all the space that is nearer to it than to any other atom, so a vacancy's is shared among its neighbours. The parts by angular momentum are those within its PAW sphere, which misses much of a diffuse orbital and can take in some of a neighbour's. Places are in Å from the defect's middle. They and the axes are in the Cartesian frame of the primitive cell below. A small v is a vacancy.", "notes": ["The search's lowest state has opposed spins, whose couplings one determinant can't give, so the state with those spins parallel is given by our choice.", "Another state, with Sz = 1/2, was relaxed too, and in HSE06 lies 0.20 eV below this one, so this isn't HSE06's ground state. That one has opposed spins, and so is a mixture of spin states, whose own energies usually lie further apart."], "structure_in_HSE06": {"in_words": "One N lies on a 4-fold site of C, with 3 Si at 1.78 Å. A 4-fold site of Si is empty, 2.13 Å from the N.", "atoms_as_element_x_y_z_spin": ["N 0.87 0.50 -0.35 0.05", "Si 0.69 2.13 0.32 0.00", "Si 2.20 -0.47 0.32 0.00", "Si 0.69 0.40 -2.12 0.00", "C -2.60 0.49 -0.34 0.77", "C -0.88 -2.50 -0.34 0.77", "C -0.88 -0.51 2.47 0.75"]}, "spin_on_all_atoms_by_element": {"HSE06": {"C": 2.79, "N": 0.05, "Si": 0.17}, "DD-PBE0": {"C": 2.76, "N": 0.05, "Si": 0.19}, "r²SCAN": {"C": 2.81, "N": 0.06, "Si": 0.14}, "PBEsol": {"C": 2.68, "N": 0.07, "Si": 0.24}, "PBEsol on the mesh": {"C": 2.69, "N": 0.07, "Si": 0.24}}, "isotopes": {"¹⁴N": {"I": "1", "γ/2π_MHz/T": 3.078, "Q_barn": 0.02044, "natural_abundance_percent": 99.632, "tests_on_radicals": {"with s-like spin": {"all_electron_a_in_HSE06_MHz": 127, "VASP's_error_percent": {"HSE06": 2, "r²SCAN": 13, "PBEsol": 5}}, "with pure p spin": {"all_electron_a_in_HSE06_MHz": 26.2, "VASP's_error_percent": {"HSE06": 6, "r²SCAN": 67, "PBEsol": 22}}, "VASP's_error_in_b_in_HSE06_percent": 3}}, "¹³C": {"I": "1/2", "γ/2π_MHz/T": 10.708, "natural_abundance_percent": 1.07, "tests_on_radicals": {"with s-like spin": {"all_electron_a_in_HSE06_MHz": 288, "VASP's_error_percent": {"HSE06": 1, "r²SCAN": 9, "PBEsol": 5}}, "with pure p spin": {"all_electron_a_in_HSE06_MHz": 83.2, "VASP's_error_percent": {"HSE06": 5, "r²SCAN": 40, "PBEsol": 19}}, "VASP's_error_in_b_in_HSE06_percent": 3}}, "²⁹Si": {"I": "1/2", "γ/2π_MHz/T": -8.465, "natural_abundance_percent": 4.6832, "tests_on_radicals": {"with s-like spin": {"all_electron_a_in_HSE06_MHz": -416, "VASP's_error_percent": {"HSE06": 1, "r²SCAN": -5, "PBEsol": 2}}, "with pure p spin": {"all_electron_a_in_HSE06_MHz": -145, "VASP's_error_percent": {"HSE06": 3, "r²SCAN": -15, "PBEsol": 8}}, "VASP's_error_in_b_in_HSE06_percent": -1}}}, "about_the_shells": "No symmetry was imposed on the runs. The approximate point group has those of the crystal's operations that keep the nearby atoms within 0.07 Å (0.2 Å in a flexible network, if its bonds match), and the main spins and their couplings within 15%, in HSE06 or on a mesh if one was run. Spins and tensors are averaged over it, since the supercell and its k-point often have less symmetry than the defect. Where they split like nuclei by more than that, the group found is too low. A shell is the nuclei of one element that lie about as far from the defect's middle and whose principal values match within about 5% of the largest, by symmetry or by chance. Its values are their mean, and its place, neighbours and axis are those of one of them. Only the defect's own atoms, those with the most spin and the most strongly coupled are given, and none that lies nearly as close to the defect's image in the next cell. The values are for one frozen structure, whose spin can be gathered on fewer atoms than ESR finds. A real centre that hops or tunnels between like distortions shows their average, and one on another of the host's sites may differ.", "approximate_point_group": "Cs", "shells": [{"nucleus": "¹⁴N", "count": 1, "role": "the defect's own", "place_Å": "0.87 0.50 -0.35", "from_the_nearest_atom_with_the_most_spin_Å": 3.47, "neighbours": "3 Si at 1.78 Å", "spin_on_each_atom": {"HSE06": 0.046, "DD-PBE0": 0.052, "r²SCAN": 0.056, "PBEsol": 0.074, "PBEsol on the mesh": 0.072}, "spin_in_its_sphere_in_HSE06": {"s": 0.003, "p": 0.029}, "isotropic_a_MHz": {"HSE06": 2.05, "DD-PBE0": 2.0, "r²SCAN": 2.65, "PBEsol": 1.8, "PBEsol on the mesh": 2.04}, "core's_part_of_a_in_HSE06_MHz": -0.73, "axial_b_MHz": {"HSE06": 0.77, "DD-PBE0": 0.88, "r²SCAN": 0.97, "PBEsol": 1.2, "PBEsol on the mesh": 1.15}, "principal_values_in_HSE06_MHz": [3.58, 1.28, 1.27], "axis_of_b_in_HSE06": "0.81 0.47 -0.34", "quadrupole_coupling_eQVzz/h_MHz": {"HSE06": -2.18, "DD-PBE0": -2.1, "r²SCAN": -2.04, "PBEsol": -1.77, "PBEsol on the mesh": -1.85}, "η_in_HSE06": 0.13}, {"nucleus": "¹³C", "count": 3, "role": "the one with the most spin in HSE06", "place_Å": "-0.88 -0.51 2.47", "neighbours": "3 Si at 1.84 Å", "spin_on_each_atom": {"HSE06": 0.762, "DD-PBE0": 0.739, "r²SCAN": 0.751, "PBEsol": 0.663, "PBEsol on the mesh": 0.676}, "spin_in_its_sphere_in_HSE06": {"s": 0.027, "p": 0.363}, "isotropic_a_MHz": {"HSE06": 35.2, "DD-PBE0": 32.5, "r²SCAN": 52.4, "PBEsol": 27.9, "PBEsol on the mesh": 28.9}, "core's_part_of_a_in_HSE06_MHz": -24.4, "axial_b_MHz": {"HSE06": 21.3, "DD-PBE0": 20.9, "r²SCAN": 21.5, "PBEsol": 18.4, "PBEsol on the mesh": 18.8}, "principal_values_in_HSE06_MHz": [77.8, 14.0, 13.8], "axis_of_b_in_HSE06": "0.00 0.00 1.00"}, {"nucleus": "²⁹Si", "count": 2, "place_Å": "0.68 -3.17 0.36", "from_the_nearest_atom_with_the_most_spin_Å": 1.84, "neighbours": "4 C at 1.84 to 1.89 Å", "spin_on_each_atom": {"HSE06": 0.009, "DD-PBE0": 0.01, "r²SCAN": 0.005, "PBEsol": 0.014, "PBEsol on the mesh": 0.015}, "spin_in_its_sphere_in_HSE06": {"s": -0.004, "p": -0.009, "d": 0.012}, "isotropic_a_MHz": {"HSE06": 11.6, "DD-PBE0": 10.6, "r²SCAN": 11.6, "PBEsol": 9.04, "PBEsol on the mesh": 8.04}, "axial_b_MHz": {"HSE06": 0.11, "DD-PBE0": 0.1, "r²SCAN": 0.09, "PBEsol": 0.08, "PBEsol on the mesh": -0.07}, "principal_values_in_HSE06_MHz": [11.8, 11.5, 11.4], "axis_of_b_in_HSE06": "0.14 0.99 -0.03"}, {"nucleus": "²⁹Si", "count": 4, "place_Å": "-2.42 0.39 -2.18", "from_the_nearest_atom_with_the_most_spin_Å": 1.85, "neighbours": "4 C at 1.85 to 1.89 Å", "spin_on_each_atom": {"HSE06": 0.012, "DD-PBE0": 0.013, "r²SCAN": 0.008, "PBEsol": 0.017, "PBEsol on the mesh": 0.016}, "spin_in_its_sphere_in_HSE06": {"s": -0.004, "p": -0.009, "d": 0.013}, "isotropic_a_MHz": {"HSE06": 10.9, "DD-PBE0": 9.96, "r²SCAN": 11.0, "PBEsol": 8.09, "PBEsol on the mesh": 8.11}, "axial_b_MHz": {"HSE06": 0.26, "DD-PBE0": 0.23, "r²SCAN": 0.26, "PBEsol": 0.15, "PBEsol on the mesh": 0.16}, "principal_values_in_HSE06_MHz": [11.4, 10.8, 10.4], "axis_of_b_in_HSE06": "-0.60 0.39 0.69"}, {"nucleus": "²⁹Si", "count": 3, "place_Å": "-3.97 -0.52 0.36", "from_the_nearest_atom_with_the_most_spin_Å": 1.84, "neighbours": "4 C at 1.84 to 1.89 Å", "spin_on_each_atom": {"HSE06": 0.009, "DD-PBE0": 0.011, "r²SCAN": 0.006, "PBEsol": 0.014, "PBEsol on the mesh": 0.014}, "spin_in_its_sphere_in_HSE06": {"s": -0.004, "p": -0.008, "d": 0.011}, "isotropic_a_MHz": {"HSE06": 10.9, "DD-PBE0": 10.0, "r²SCAN": 11.0, "PBEsol": 8.23, "PBEsol on the mesh": 8.5}, "axial_b_MHz": {"HSE06": 0.14, "DD-PBE0": 0.11, "r²SCAN": 0.11, "PBEsol": 0.05, "PBEsol on the mesh": 0.04}, "principal_values_in_HSE06_MHz": [11.2, 10.9, 10.7], "axis_of_b_in_HSE06": "0.89 -0.43 0.16"}, {"nucleus": "¹³C", "count": 2, "place_Å": "-3.95 3.06 -0.27", "from_the_nearest_atom_with_the_most_spin_Å": 2.9, "neighbours": "4 Si at 1.87 to 1.90 Å", "spin_on_each_atom": {"HSE06": 0.049, "DD-PBE0": 0.051, "r²SCAN": 0.052, "PBEsol": 0.059, "PBEsol on the mesh": 0.056}, "spin_in_its_sphere_in_HSE06": {"s": 0.004, "p": 0.028}, "isotropic_a_MHz": {"HSE06": 6.72, "DD-PBE0": 6.27, "r²SCAN": 7.77, "PBEsol": 5.18, "PBEsol on the mesh": 6.98}, "core's_part_of_a_in_HSE06_MHz": -1.82, "axial_b_MHz": {"HSE06": 1.86, "DD-PBE0": 1.94, "r²SCAN": 2.0, "PBEsol": 2.09, "PBEsol on the mesh": 1.98}, "principal_values_in_HSE06_MHz": [10.4, 4.91, 4.82], "axis_of_b_in_HSE06": "-0.62 0.78 -0.06"}, {"nucleus": "¹³C", "count": 3, "place_Å": "-2.42 -1.40 4.78", "from_the_nearest_atom_with_the_most_spin_Å": 2.92, "neighbours": "4 Si at 1.88 to 1.90 Å", "spin_on_each_atom": {"HSE06": 0.044, "DD-PBE0": 0.046, "r²SCAN": 0.047, "PBEsol": 0.053, "PBEsol on the mesh": 0.051}, "spin_in_its_sphere_in_HSE06": {"s": 0.004, "p": 0.025}, "isotropic_a_MHz": {"HSE06": 7.05, "DD-PBE0": 6.71, "r²SCAN": 7.92, "PBEsol": 6.08, "PBEsol on the mesh": 6.34}, "core's_part_of_a_in_HSE06_MHz": -1.56, "axial_b_MHz": {"HSE06": 1.64, "DD-PBE0": 1.71, "r²SCAN": 1.78, "PBEsol": 1.86, "PBEsol on the mesh": 1.81}, "principal_values_in_HSE06_MHz": [10.3, 5.45, 5.36], "axis_of_b_in_HSE06": "-0.35 -0.20 0.92"}, {"nucleus": "¹³C", "count": 2, "place_Å": "0.68 -1.40 4.78", "from_the_nearest_atom_with_the_most_spin_Å": 2.92, "neighbours": "4 Si at 1.88 to 1.91 Å", "spin_on_each_atom": {"HSE06": 0.043, "DD-PBE0": 0.045, "r²SCAN": 0.046, "PBEsol": 0.049, "PBEsol on the mesh": 0.048}, "spin_in_its_sphere_in_HSE06": {"s": 0.004, "p": 0.024}, "isotropic_a_MHz": {"HSE06": 7.05, "DD-PBE0": 6.73, "r²SCAN": 7.89, "PBEsol": 6.12, "PBEsol on the mesh": 6.14}, "core's_part_of_a_in_HSE06_MHz": -1.52, "axial_b_MHz": {"HSE06": 1.6, "DD-PBE0": 1.65, "r²SCAN": 1.71, "PBEsol": 1.7, "PBEsol on the mesh": 1.71}, "principal_values_in_HSE06_MHz": [10.2, 5.53, 5.37], "axis_of_b_in_HSE06": "0.33 -0.19 0.92"}], "zero_field_splitting": {"about": "It's for H = D(Sz² − S(S+1)/3) + E(Sx² − Sy²), and has only the electrons' magnetic dipole interaction, in one spin-polarised determinant. That leaves out spin–orbit coupling, which matters beside heavier atoms, or where two spins share one atom or a diatomic. It isn't corrected for spin contamination, which can change it by tens of per cent. A D or an E under about 150 MHz can be wholly the supercell's, and where E is near D/3, D's sign means little. Unless symmetry makes it zero, a small E beside a large D is rough, and is given only as a bound. It missed its check against 8 measured centres in diamond, SiC and h-BN: HSE06's median error in D's size was 42%, with 6 too large, and PBEsol's was 23%.", "D_MHz": {"HSE06": 1360, "DD-PBE0": 1263, "r²SCAN": 1380, "PBEsol": 984}, "size_of_E_MHz": {"HSE06": 35, "DD-PBE0": 37, "r²SCAN": 41, "PBEsol": 49}, "axis_in_HSE06": "0.82 0.47 -0.34"}, "agreement_between_methods": {"about": "Each is against HSE06. The overlap is 1 − Σ|s − s′|/Σ(|s| + |s′|) over all atoms, and is 1 where their spins are the same. The counts and the mean are over the shells above that have a principal value of 5 MHz or more in HSE06, and the mean is of the changes' sizes, in the principal value whose axis lies nearest to that of HSE06's largest.", "DD-PBE0": {"overlap_of_the_atoms'_spins": 0.98, "shells_with_the_same_sign_of_a": "7 of 7", "same_strongest_shell": true, "mean_change_in_the_largest_principal_value_percent": 5}, "r²SCAN": {"overlap_of_the_atoms'_spins": 0.98, "shells_with_the_same_sign_of_a": "7 of 7", "same_strongest_shell": true, "mean_change_in_the_largest_principal_value_percent": 8}, "PBEsol": {"overlap_of_the_atoms'_spins": 0.9, "shells_with_the_same_sign_of_a": "7 of 7", "same_strongest_shell": true, "mean_change_in_the_largest_principal_value_percent": 16}}, "host_crystal": {"space_group": "P6_3mc", "primitive_cell_Å": ["3.0779 0.0000 0.0000", "-1.5390 2.6655 0.0000", "0.0000 0.0000 10.0772"], "supercell_matrix": [[0, 4, 0], [2, -1, -1], [-5, -2, 0]], "nearest_image_Å": 12.3}, "run_times": ["a rough start in PBEsol or PBEsol+U, an HSE06 relaxation, and the couplings in HSE06 and then in the three other methods, and in PBEsol on a mesh, in VASP (159 atoms): 2,886 s on 16 vCPUs (AMD EPYC).", "a rough start in PBEsol or PBEsol+U and an HSE06 relaxation of the other state, in VASP (159 atoms): 1,334 s on 16 vCPUs (Intel Xeon)."]}